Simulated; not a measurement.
{"formula": "ZnBeS2", "space_group": "Pmc2_1", "property": "second-order optical susceptibility", "method": {"name": "r²SCAN perturbation theory to third order, for the electrons at low frequency with the ions held", "program": "The DFT code, with our own scripts for the figures over directions", "known_error": "In our tests on 17 crystals with gaps over 1.5 eV in r²SCAN, a main entry was typically 15% from the one measured with infrared light and at worst 3 times it, in NaNO₂, and small entries were far rougher."}, "notes": ["The response has local fields but no excitons, and keeps r²SCAN's own gap, which is about 3.9 eV on its k-mesh, though a mesh can miss the band edges.", "d is half of χ⁽²⁾, in Voigt's notation with x, y and z along a, b and c. Symmetry, and Kleinman's at low frequency, gives the entries that aren't listed, and all change sign in the inverted crystal.", "A powder's d is Kurtz and Perry's root mean square over orientations, which ignores phase matching. The largest d is a size, without its sign.", "Miller's ratio is the powder's d over the cube of the mean linear susceptibility.", "The remaining notes are on the crystal's structure and ground state.", "The gap in r²SCAN is typically 20 to 30% too narrow, by our tests."], "values": {"powder_d_pm_per_V": 3.54, "largest_d_with_pump_and_harmonic_polarised_alike_pm_per_V": 7.69, "light_polarised_for_that_d": "along c", "d_pm_per_V": {"d33": 7.69, "d32": -3.2, "d31": -2.04}, "refractive_indices_for_light_polarised": {"along a": 2.26, "along b": 2.285, "along c": 2.298}, "miller_ratio_pm_per_V": 0.048}, "structure": {"cell": {"a": 3.6, "b": 6.298, "c": 5.957}, "sites": [["Zn", "2a", 0, 0.1714, 0], ["Be", "2b", 0.5, 0.34, 0.4966], ["S", "2a", 0, 0.1832, 0.3898], ["S", "2b", 0.5, 0.3544, 0.8529]], "relaxed_in": "r²SCAN", "starting_structure": "a calculated one from the Alexandria database"}, "ground_state": {"method": "r²SCAN", "program": "dft", "energy_above_hull_meV_per_atom": 26, "magnetic_order": "none"}, "run_times": {"this_property": ["r²SCAN DFPT Raman tensors and χ⁽²⁾ with their ground state (8 atoms, 45 k-points, 140-point k-mesh for the density and further k-points of its own for the field's response): 48 s on 16 vCPUs (Intel Xeon)."]}}